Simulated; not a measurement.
{"formula": "Ti4ZnAlO2", "space_group": "P-6m2", "property": "Bader charges", "method": {"name": "r²SCAN, with Bader's analysis of the density", "program": "our DFT code", "known_error": "In our tests on over 100 crystals, our DFT code's and VASP's mean charges of an element differed by 0.01 e in the median, and by about 0.3 e at most, in perchlorates, where our DFT code's match a calculation with all the electrons."}, "notes": ["Sites are numbered by element in the order of the structure's list, and are given only where an element's atoms differ by 0.05 e or more.", "A Bader charge is not an oxidation state: in a salt it's usually smaller, and in an alloy it also counts how the atoms share the space.", "Our own script averages the atoms' charges, and gives any maximum of the density on a bond between two like atoms of a non-metal or metalloid to those atoms.", "Electrons between the atoms, as in an electride, count as an atom's unless the density has a maximum there.", "The remaining notes are on the crystal's structure and ground state.", "r²SCAN can give a metal moments that are too large, or that the real one lacks, and can choose the wrong order."], "caution": "The crystal's structure or ground state is in some doubt; see the notes after the results.", "values": {"mean_charges_e": {"Ti": 1.15, "Zn": -0.89, "Al": -0.77, "O": -1.47}, "charges_of_unlike_sites_e": {"Ti1": 1.1, "Ti2": 1.2}, "mean_basin_volumes_Å3": {"Ti": 11.1, "Zn": 18.7, "Al": 19.1, "O": 10.1}}, "structure": {"cell": {"a": 2.911, "c": 13.988}, "sites": [["Ti", "2g", 0, 0, 0.3424], ["Ti", "2h", "1/3", "2/3", 0.1561], ["Zn", "1a", 0, 0, 0], ["Al", "1d", "1/3", "2/3", 0.5], ["O", "2i", "2/3", "1/3", 0.2482]], "relaxed_in": "r²SCAN", "starting_structure": "a calculated one from the Open Quantum Materials Database"}, "ground_state": {"method": "r²SCAN", "program": "our DFT code", "energy_above_hull_meV_per_atom": 116, "magnetic_order": "ferromagnetic", "kind_of_order_is_decided_in_this_method": false}, "notes_on_the_results": {"notes": ["The remaining notes are on the crystal's structure and ground state.", "The magnetic order is undecided, since the lowest states are too close to rank with confidence."]}, "run_times": {"this_property": ["Our DFT code, r²SCAN single point with Bader charges (8 atoms, 1,156 k-points, spin-polarised): 2.1 min on 4 vCPUs (Intel Xeon)."]}}